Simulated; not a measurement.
{"formula": "Ca8SnBi5", "space_group": "I-4", "property": "magnetic moments under pressure", "method": {"name": "r²SCAN+rVV10, from cells of slightly less and more volume with the shape and atoms relaxed, at 0 K", "program": "dft", "known_error": "In our tests of r²SCAN on three strongly magnetic metals, the net moment's fall with pressure was within 12% of the measured one in two of them, but three times too small in YFe₂, and in 29 crystals whose d ln m/d ln V was 1 or more, another meta-GGA found no magnetic order in half, and typically differed by a factor of two in the rest."}, "notes": ["The values leave out spin–orbit coupling.", "The remaining notes are on the crystal's structure and ground state.", "r²SCAN+rVV10 can give a metal moments that are too large, or that the real one lacks, and can choose the wrong order."], "caution": "The crystal's structure or ground state is in some doubt; see the notes after the results.", "structure": {"cell": {"a": 9.632, "c": 9.54}, "sites": [["Ca", "8g", 0.0746, 0.181, 0.3086], ["Ca", "8g", 0.0752, 0.3315, 0.9518], ["Sn", "2a", 0, 0, 0], ["Bi", "2c", 0, 0.5, 0.25], ["Bi", "8g", 0.1318, 0.2517, 0.6315]], "relaxed_in": "r²SCAN+rVV10", "starting_structure": "a calculated one from the Alexandria database"}, "values": {"log_moment_slope_with_log_volume": 1.44, "hydrostatic_bulk_modulus_GPa": 37.1}, "ground_state": {"method": "r²SCAN+rVV10", "program": "dft", "energy_above_hull_meV_per_atom": 45, "magnetic_order": "antiferromagnetic"}, "notes_on_the_results": {"notes": ["With 2% less and more volume (steps of 0.02 in ln V), and the shape and atoms relaxed, in the same magnetic order, the pressure changes by +0.77 and −0.71 GPa, which is a bulk modulus of 37.1 GPa. Each 1% of volume changes a by 0.35% and c by 0.31%.", "The integral of the spin density's size, which is 0.14 μB per atom, changes by −3.02% when squeezed and by +2.73% when stretched, so d ln m/d ln V is 1.44.", "The remaining notes are on the crystal's structure and ground state.", "The ground state's bands, in r²SCAN+rVV10, touch or overlap only slightly, and that functional can close a real gap.", "Spin–orbit coupling takes the ground state's density of states at the Fermi level from 0.12 to 0.49 per eV per atom.", "Spin–orbit coupling takes the ground state's largest spin moment from 0.53 to 0.30 μB."]}, "run_times": {"this_property": ["r²SCAN+rVV10 relaxation in a fixed cell, 5 runs (28 atoms, 54 k-points, spin-polarised): from 34 s (1 step) to 4.0 min (4 steps) on 16 vCPUs, summing to 13 min."]}}